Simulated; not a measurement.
{"formula": "CuAuIn2S4", "space_group": "Fmm2", "property": "point defect", "of": {"defect": "S vacancy", "site": ["S", "8c", 0, 0.2469, 0.0972]}, "method": {"name": "HSE06 supercell at one k-point, with the atoms held where r²SCAN left them after a search in PBEsol, and corrected for its size", "program": "VASP 6.6.1, with our DFT code for the band gap and the permittivities, our DFT code for the step to the valence-band top, and pydefect 0.10.1 for the correction", "known_error": "Seven anion vacancies' levels were 0.5 eV from measured ones on average. Any check of this hybrid's levels against measurement, here or in the notes, used r²SCAN's step from the supercell's highest filled level to the valence-band top. None was repeated with the hybrid's own step, which is used here. That step is calculated in our DFT code, and is taken to be the same in VASP."}, "notes": ["The remaining notes are on the crystal's structure and ground state.", "r²SCAN puts Cu's and Ag's filled d levels too high, so such a compound's gap is typically 0.6 to 1.1 eV too narrow, and can close."], "caution": "Some of these results are doubtful; see the notes after them.", "structure": {"cell": {"a": 7.994, "b": 7.987, "c": 11.441}, "sites": [["Cu", "4a", 0, 0, 0], ["Au", "4a", 0, 0, 0.4008], ["In", "8b", 0.25, 0.25, 0.2263], ["S", "8c", 0, 0.2469, 0.0972], ["S", "8d", 0.2151, 0, 0.8612]], "relaxed_in": "r²SCAN", "starting_structure": "a calculated one from the Alexandria database"}, "values": {"host_band_gap_eV": 1.75, "stable_charges": null, "transition_levels": [{"charges": "+2/0", "above_valence_band_eV": 0.67, "below_conduction_band_eV": 1.08}]}, "ground_state": {"method": "r²SCAN", "program": "our DFT code", "energy_above_hull_meV_per_atom": 51, "magnetic_order": "none"}, "notes_on_the_results": {"notes": ["Charges from +2 to −2 were calculated, in a supercell of 48 atoms whose images lie 10.6 Å apart. There, at one mean-value k-point, away from Γ, VASP relaxed 14 defect structures with PBEsol, and then, with r²SCAN, the best at each charge that the defect held. A relaxation stops, often at its first step in the second functional, once it is predicted to gain under 4 meV more in the first or 8 meV in the second, and that gain is counted. One that runs out of steps may have up to 50 meV left. The size correction (after Kumagai and Oba) uses a static permittivity of 10.2 to 12.8 by axis. Of two sites it is on the one that is lowest at a charge of +2, by 0.44 eV in PBEsol. Its other charges were started only there, and on another site its levels may differ.", "VASP then ran HSE06 on five of the defect's structures and on the perfect cell, with the atoms held. Those are the states that were stable in r²SCAN or might become so, and the hybrid hasn't tested any other charge. The valence-band top is the perfect cell's highest level, moved by HSE06's own step from its k-point to the true top, and the gap of 1.8 eV is HSE06's by our DFT code. These values leave out spin–orbit coupling, which hardly changes the ground state's gap. The step from the perfect cell's highest filled level to the valence-band top is 0.11 eV, by two HSE06 runs in our DFT code on r²SCAN's structures: the perfect supercell at its one k-point, and the crystal's own cell on a k-mesh. Having only one k-point shifts that level, usually downwards through the exact exchange, and counting the step from it cancels that error.", "The level (+2/0) lies 0.67 eV above the valence-band top and 1.08 eV below the conduction-band bottom. It takes more than one electron at once, and there the charge +1 lies at most 0.67 eV higher (which is what a free hole adds to the charge of 0), so the size of any negative U isn't known. It isn't known whether the defect can turn negative.", "At a charge of +2, its nearest Cu (at first 2.26 Å away) moves about 0.75 Å outwards, and its 2 nearest In (at first 2.49 Å away) move about 0.9 Å outwards. At a charge of 0, its nearest Cu (at first 2.26 Å away) moves about 0.65 Å outwards, and its 2 nearest In (at first 2.49 Å away) move about 0.45 Å inwards.", "The study in r²SCAN has these doubts, which the hybrid hasn't tested. A separate search, for the crystal's doping limits, found this defect lower, with a formation energy at the valence-band top of 3.07 eV at a charge of −1, though perhaps on another site. So a stable charge or a level may be missing or wrong here.", "At some charges this defect may have a lower structure than the one that is described here, on this site or another. So the values that this is likeliest to change aren't given, and the others are for the structures that were found."]}, "run_times": {"this_property": ["Our DFT code, r²SCAN single point (8 atoms, 4×4×4 k-mesh): 11 s on 4 vCPUs (Intel Xeon).", "Our DFT code, HSE06 single point with band energies (8 atoms, 75 k-points, bands at 1 k-point): 56 s on 16 vCPUs (Intel Xeon).", "Our DFT code, r²SCAN single point with band energies (8 atoms, 5×5×5 k-mesh, bands at 4 k-points): 10 s on 4 vCPUs (Intel Xeon).", "Our DFT code, r²SCAN DFPT Γ-point phonons, permittivity and Born charges with their ground state (8 atoms, 128 k-points, 432-point k-mesh for the density and further k-points of its own for the field's response): 2.1 min on 16 vCPUs (Intel Xeon).", "pydefect, finite-size charge corrections, 19 runs: 1 to 4 s each on 4 vCPUs, summing to 47 s.", "Our DFT code, HSE06 single point of the perfect supercell for the step to the valence-band top (48 atoms, 1 k-point): 14 s on 16 vCPUs (Intel Xeon).", "Our DFT code, HSE06 single point with band edges for the step to the valence-band top (8 atoms, 125 k-points): 16 s on 16 vCPUs (Intel Xeon).", "Its runs, timed or not, include those on the perfect crystal, and the semilocal search for the defect's structures."]}}